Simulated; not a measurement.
{"material": "amorphous Si₅₉Mg₄₁ oxynitride with 21% N", "family": "silicate glasses and oxynitrides", "design": {"base": "Si", "second": "Mg", "second_percent": 41, "third": null, "third_percent": 0, "fourth": null, "fourth_percent": 0, "nitrogen": 21}, "nominal_atomic_percent": {"Mg": 16.81, "N": 12.39, "O": 46.61, "Si": 24.19}, "method": "One cell of this glass, which learned potentials quenched from the melt and DFT then relaxed. One cell's values scatter about the glass's. Springs kept the hot anions from pairing. So fast a quench leaves more disorder than a real glass has, and the composition may really crystallise or unmix. VASP then calculated the cells in r²SCAN+rVV10 at one k-point, without spin. A cell counts as relaxed if no force is over 0.15 eV/Å. A learned potential proposes how the ions follow a strain or a field, and directions in which it slides are pinned. That can leave one cell's modulus a fifth too high. The moduli are Voigt's averages, an upper bound. Neighbours are counted within 1.32 times the cation's usual distance to its three nearest anions, and their means are over the cations. The mean bond length averages each kind of bond's median. The formation energy is from the elements' crystals and molecules, whose runs had their own cutoff and k-meshes, with no correction. The electrons' responses are plain r²SCAN's. The spectrum is of independent electrons on a finer mesh, with the empty bands raised by HSE06's shift. Tauc's line is fitted where α is 30,000 to 200,000 per cm, and no gap is given where it ends well below the cells' lowest transitions. The index is at 633 nm, from ε∞ in a finite field, with that spectrum's dispersion.", "check_against_measurements": {"summary": "Against measurements on dense films and bulk glasses of oxides and oxynitrides, this method's mean error, and its root-mean-square error in a change, were: density 1% low and 5% (45 cases); Young's modulus 18% low and 21% (29 cases); index 1% high and 3% (34 cases); dielectric constant κ 3% low and 37% (76 cases); Tauc gap 13% low and 23% (31 cases, and 1 with no value). Over amorphous materials of all sorts, they were 1% high and 2% for 50 bond lengths, and 1% high and 13% for 53 coordination numbers. No formation energy or thermal conductivity was compared.", "properties": {"density": {"bar": "met", "least_change_taken_as_resolved": "12%"}, "Young's modulus": {"bar": "missed, with an error in a change of 21% (23% among films), against a bar of 11% and 64% for predicting no change", "least_change_taken_as_resolved": "26%"}, "refractive index": {"bar": "missed, with an error in a change of 4.1% among films, against a bar of 3.5% and 19% for predicting no change", "least_change_taken_as_resolved": "7%"}, "dielectric constant κ": {"bar": "missed, with an error in a change of 37% (45% among films), against a bar of 15% and 90% for predicting no change", "least_change_taken_as_resolved": "45%"}, "Tauc gap": {"bar": "missed, with an error in a change of 23%, against a bar of 9% and 39% for predicting no change", "least_change_taken_as_resolved": "26%"}, "mean bond length": {"bar": "missed, with an error in a change of 2.7% among films, against a bar of 2% and 22% for predicting no change", "least_change_taken_as_resolved": "4%"}, "mean coordination number": {"bar": "missed, with an error in a change of 13% (15% among films), against a bar of 10% and 69% for predicting no change", "least_change_taken_as_resolved": "17%"}}}, "atoms_in_the_cell": {"Mg": 16, "N": 12, "O": 44, "Si": 23}, "density_g_per_cm3": 2.85, "youngs_modulus_gpa": 126.25, "mean_coordination": 4.359, "mean_bond_length_angstrom": 1.842, "formation_energy_ev_per_atom": -2.542, "bulk_modulus_gpa": 95.27, "shear_modulus_gpa": 49.35, "failures": [], "structure_from_the_learned_potential": {"cubic_cell_side_angstrom": 10.384, "positions_angstrom": {"Mg": [[2.076, 10.02, 5.277], [6.39, 6.631, 4.007], [0.861, 3.584, 6.252], [7.949, 0.95, 10.296], [5.343, 5.564, 9.561], [5.827, 1.942, 8.631], [2.736, 8.271, 7.639], [6.048, 7.606, 7.758], [5.269, 3.3, 3.044], [10.029, 0.842, 7.198], [0.207, 5.823, 3.211], [8.864, 8.647, 2.846], [2.369, 3.923, 8.755], [3.79, 3.099, 0.701], [7.261, 7.739, 0.065], [3.265, 7.587, 3.272]], "N": [[7.807, 3.857, 6.209], [9.133, 2.64, 3.815], [2.541, 7.843, 9.684], [10.022, 10.298, 3.198], [5.387, 7.642, 9.66], [9.083, 9.185, 6.388], [7.215, 5.344, 0.242], [0.596, 8.799, 1.142], [4.947, 1.845, 6.841], [1.534, 6.316, 1.669], [3.416, 4.352, 2.446], [7.881, 2.692, 1.123]], "O": [[10.275, 0.916, 10.379], [0.212, 2.96, 1.592], [3.538, 9.885, 6.636], [7.704, 7.188, 2.17], [2.299, 2.572, 7.144], [5.096, 8.073, 3.791], [1.152, 5.004, 7.78], [0.117, 6.674, 9.707], [6.315, 9.834, 6.576], [5.995, 0.663, 10.087], [7.614, 2.924, 8.877], [9.96, 6.802, 6.978], [7.334, 9.337, 4.226], [1.763, 0.83, 1.796], [5.504, 5.228, 5.345], [7.419, 6.709, 5.69], [6.127, 10.03, 2.166], [0.631, 1.132, 5.414], [4.012, 6.976, 1.488], [6.437, 5.015, 2.881], [8.35, 1.076, 5.456], [6.302, 5.549, 7.801], [4.201, 7.157, 6.849], [4.026, 9.601, 0.789], [8.347, 0.357, 8.325], [2.115, 2.533, 10.183], [9.99, 7.44, 4.288], [5.499, 3.424, 9.987], [8.484, 9.462, 0.514], [3.177, 5.889, 4.73], [10.255, 9.226, 8.857], [3.388, 4.952, 10.233], [9.876, 2.712, 7.384], [4.641, 1.748, 1.748], [9.02, 4.886, 2.35], [1.154, 4.393, 4.356], [7.833, 8.002, 8.562], [3.515, 3.199, 4.822], [2.205, 9.215, 3.461], [3.819, 4.484, 7.078], [4.921, 0.189, 4.548], [6.394, 2.46, 4.265], [9.018, 4.961, 8.452], [1.29, 8.506, 6.191]], "Si": [[7.715, 9.9, 5.709], [9.092, 3.213, 2.167], [10.025, 9.663, 0.052], [7.109, 3.682, 10.369], [10.312, 5.916, 8.278], [4.15, 5.771, 6.09], [1.264, 7.374, 0.313], [8.763, 9.179, 8.117], [3.711, 2.91, 6.457], [8.597, 3.596, 7.732], [4.871, 0.29, 6.199], [7.771, 2.7, 4.911], [4.037, 8.079, 0.096], [3.033, 5.602, 1.328], [1.039, 1.846, 0.762], [10.203, 7.908, 5.835], [5.755, 9.522, 3.636], [7.55, 5.582, 1.861], [1.115, 9.849, 2.445], [5.144, 0.382, 1.056], [2.733, 4.403, 3.987], [9.849, 1.148, 4.274], [6.877, 5.338, 6.323]]}}, "structure_relaxed_by_dft": {"cubic_cell_side_angstrom": 10.358, "positions_angstrom": {"Mg": [[2.08, 9.992, 5.265], [6.376, 6.614, 3.984], [0.859, 3.58, 6.235], [7.933, 0.954, 10.261], [5.322, 5.557, 9.53], [5.805, 1.935, 8.616], [2.734, 8.249, 7.625], [6.039, 7.601, 7.734], [5.262, 3.289, 3.028], [10.047, 0.83, 7.207], [0.207, 5.806, 3.209], [8.837, 8.626, 2.841], [2.366, 3.912, 8.734], [3.788, 3.099, 0.693], [7.238, 7.735, 0.066], [3.255, 7.558, 3.275]], "N": [[7.787, 3.848, 6.192], [9.118, 2.636, 3.802], [2.529, 7.81, 9.666], [9.993, 10.271, 3.19], [5.37, 7.639, 9.63], [9.067, 9.158, 6.367], [7.192, 5.341, 0.234], [0.599, 8.782, 1.14], [4.95, 1.847, 6.823], [1.522, 6.294, 1.666], [3.413, 4.338, 2.436], [7.864, 2.688, 1.118]], "O": [[10.251, 0.924, 10.347], [0.223, 2.978, 1.574], [3.523, 9.867, 6.639], [7.665, 7.182, 2.172], [2.288, 2.552, 7.138], [5.077, 8.045, 3.794], [1.15, 4.992, 7.765], [0.091, 6.668, 9.687], [6.296, 9.801, 6.567], [5.979, 0.658, 10.062], [7.591, 2.9, 8.855], [9.923, 6.767, 6.95], [7.317, 9.321, 4.218], [1.761, 0.843, 1.81], [5.492, 5.216, 5.324], [7.409, 6.7, 5.66], [6.105, 9.993, 2.156], [0.64, 1.114, 5.408], [4.001, 6.961, 1.484], [6.418, 4.994, 2.869], [8.324, 1.08, 5.451], [6.283, 5.544, 7.776], [4.193, 7.147, 6.828], [3.986, 9.588, 0.792], [8.32, 0.354, 8.291], [2.126, 2.517, 10.146], [9.959, 7.422, 4.264], [5.479, 3.423, 9.956], [8.463, 9.434, 0.499], [3.16, 5.866, 4.718], [10.248, 9.217, 8.818], [3.38, 4.941, 10.201], [9.857, 2.697, 7.362], [4.631, 1.751, 1.747], [8.995, 4.886, 2.346], [1.143, 4.374, 4.343], [7.827, 7.962, 8.538], [3.498, 3.176, 4.813], [2.204, 9.186, 3.457], [3.805, 4.471, 7.064], [4.898, 0.188, 4.541], [6.377, 2.441, 4.245], [8.992, 4.934, 8.444], [1.291, 8.476, 6.175]], "Si": [[7.699, 9.88, 5.703], [9.074, 3.211, 2.158], [10.007, 9.64, 0.046], [7.09, 3.678, 10.341], [10.276, 5.901, 8.261], [4.139, 5.756, 6.075], [1.251, 7.351, 0.318], [8.745, 9.147, 8.089], [3.7, 2.894, 6.446], [8.572, 3.575, 7.711], [4.859, 0.289, 6.193], [7.753, 2.693, 4.892], [4.019, 8.064, 0.098], [3.022, 5.588, 1.323], [1.045, 1.848, 0.76], [10.174, 7.881, 5.815], [5.738, 9.495, 3.633], [7.527, 5.573, 1.848], [1.114, 9.826, 2.444], [5.121, 0.379, 1.055], [2.724, 4.379, 3.971], [9.831, 1.147, 4.267], [6.866, 5.33, 6.304]]}}, "run_times": ["melt and quench on the learned potential PET-MAD-S 1.6 (with VASP's single points, to correct its pressure), 6 runs (95 to 100 atoms): 4,976 to 5,059 s each on 4 vCPUs (AMD EPYC).", "r²SCAN+rVV10 relaxation in VASP, 6 runs (95 to 100 atoms): 266 to 344 s each on 16 vCPUs (AMD EPYC).", "r²SCAN response to a field in VASP, 4 runs (95 to 100 atoms): 356 to 996 s each on 16 vCPUs (AMD EPYC, Intel Xeon).", "r²SCAN+rVV10 force constants in VASP, 4 runs (95 to 100 atoms): 334 to 1,043 s each on 16 vCPUs (AMD EPYC, Intel Xeon).", "r²SCAN+rVV10 elastic constants in VASP, 6 runs (95 to 100 atoms): 812 to 981 s each on 16 vCPUs (AMD EPYC, Intel Xeon).", "HSE06 levels in VASP, 4 runs (95 to 100 atoms): 80 to 234 s each on 16 vCPUs (AMD EPYC, Intel Xeon).", "r²SCAN optical spectrum in VASP, 4 runs (95 to 100 atoms): 300 to 499 s each on 16 vCPUs (AMD EPYC, Intel Xeon)."]}